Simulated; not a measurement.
{"formula": "C9H6N2O5", "space_group": "P-1", "property": "Bader charges", "method": {"name": "r²SCAN+rVV10, with Bader's analysis of the density", "program": "our DFT code", "known_error": "In our tests on over 100 crystals, our DFT code's and VASP's mean charges of an element differed by 0.01 e in the median, and by about 0.3 e at most, in perchlorates, where our DFT code's match a calculation with all the electrons."}, "notes": ["Sites are numbered by element in the order of the structure's list, and are given only where an element's atoms differ by 0.05 e or more.", "A Bader charge is not an oxidation state: in a salt it's usually smaller, and in an alloy it also counts how the atoms share the space.", "Our own script averages the atoms' charges, and gives any maximum of the density on a bond between two like atoms of a non-metal or metalloid to those atoms.", "The remaining notes are on the crystal's structure and ground state.", "In a crystal of molecules, the gap in r²SCAN+rVV10 was typically 35 to 45% narrower than by G₀W₀ in our tests."], "structure": {"cell": {"a": 5.192, "b": 8.554, "c": 10.281, "alpha": 109.78, "beta": 96.86, "gamma": 92.13}, "sites": [["C", "2i", 0.0214, 0.4223, 0.1824], ["C", "2i", 0.0218, 0.5517, 0.3147], ["C", "2i", 0.1038, 0.8138, 0.0019], ["C", "2i", 0.1076, 0.2718, 0.9736], ["C", "2i", 0.1582, 0.7176, 0.8696], ["C", "2i", 0.2019, 0.4737, 0.606], ["C", "2i", 0.2448, 0.2345, 0.8521], ["C", "2i", 0.2915, 0.0433, 0.6323], ["C", "2i", 0.3622, 0.7419, 0.7912], ["H", "2i", 0.2052, 0.9296, 0.0716], ["H", "2i", 0.2139, 0.9165, 0.5711], ["H", "2i", 0.2467, 0.1277, 0.5752], ["H", "2i", 0.3302, 0.5009, 0.0957], ["H", "2i", 0.5009, 0.0504, 0.6633], ["H", "2i", 0.5121, 0.6288, 0.6073], ["O", "2i", 0.1615, 0.0892, 0.7556], ["O", "2i", 0.176, 0.6741, 0.3666], ["O", "2i", 0.2216, 0.3691, 0.4928], ["O", "2i", 0.4149, 0.3307, 0.8415], ["O", "2i", 0.475, 0.1401, 0.1707], ["N", "2i", 0.1809, 0.414, 0.0858], ["N", "2i", 0.3672, 0.6141, 0.6636]], "relaxed_in": "r²SCAN+rVV10", "starting_structure": "a measured one from the Crystallography Open Database"}, "values": {"mean_charges_e": {"C": 0.79, "H": 0.25, "O": -1.18, "N": -1.33}, "charges_of_unlike_sites_e": {"C1": 0.45, "C2": 1.07, "C3": 0.02, "C4": 0.45, "C5": 0.0, "C6": 1.52, "C7": 1.69, "C8": 0.38, "C9": 1.49, "H1": 0.18, "H2": 0.1, "H3": 0.08, "H4": 0.55, "H5": 0.08, "H6": 0.52, "O1": -1.14, "O2": -1.14, "O3": -1.2, "O4": -1.25, "O5": -1.19}, "mean_basin_volumes_Å3": {"C": 7.7, "H": 4.9, "O": 16.7, "N": 12.9}}, "ground_state": {"method": "r²SCAN+rVV10", "program": "our DFT code", "energy_above_hull_meV_per_atom": 219, "magnetic_order": "none"}, "notes_on_the_results": {"notes": ["The remaining notes are on the crystal's structure and ground state.", "Its volume ends 7% smaller than in the measured structure from which it began. The calculation leaves out thermal and zero-point expansion."]}, "run_times": {"this_property": ["Our DFT code, r²SCAN+rVV10 single point with Bader charges (44 atoms, 96 k-points): 32 s on 16 vCPUs (AMD EPYC)."]}}